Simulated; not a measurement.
{"material": "RhSn2", "space_group": "Cmce (64)", "method": "Plane-wave PAW DFT in our DFT code, on a perfect, fully ordered crystal, which may really be disordered, or stable only at another pressure or temperature. The main method, r²SCAN, relaxed it at 0 K within its space group, and searched its primitive cell for a lower electronic or magnetic state. Its Fermi surface is in r²SCAN, PBEsol, LAK (the meta-GGA of Lebeda, Aschebrock and Kümmel), HSE06 and r²SCAN with spin–orbit coupling, all from that structure and any moments, with no further search. Spin–orbit coupling is left out unless it's named. The interpolated bands were cut into sheets at a row of energies, for a thermal mean at 295 K, and Chambers's formula was summed over the electrons' semiclassical orbits on them, without magnetic breakdown. Except in any section on phonons, the scattering isn't calculated. Every state is assumed to have either the same mean free path λ or the same relaxation time, whose size then cancels from the weak-field Hall coefficient. In r²SCAN, PBEsol, LAK, HSE06 and r²SCAN with spin–orbit coupling the sheets are the program's coarser ones, since the run with the usual ones failed. The Hall tensors for assumed scattering in r²SCAN, PBEsol, LAK, HSE06 and r²SCAN with spin–orbit coupling, at 295 K, and any bands' parts of them, come instead from further runs, in which our own code summed the weak-field limit of Chambers's formula over the sheets' triangles, with no orbits. Those sheets were cut at the usual accuracy, though in PBEsol, LAK, HSE06 and r²SCAN with spin–orbit coupling without the program's optional refinement.", "definitions": "The Hall tensor R is that of E = (R B) × J, and is negative for electrons. Its mean is a third of its trace. The Hall density is 1/|eR|, from that mean, and counts the carriers only for a single round pocket. ρλ is the resistivity times an equal path, and its mean is that of the mean conductivity. The Hall mobility is the size of the mean R over the mean resistivity, so in an anisotropic metal it mixes directions. It's left out where the anisotropy is extreme, or puts it above the mobility for every choice of axes. The ballistic conductance is per area of the named plane. x lies along a, y in the plane of a and b, and z at right angles to both.", "tests": "Our tests, as shares of a Hall tensor's largest component (or of 0.5e-10 m³/C, if that is more), for assumed scattering: in the main method, finer meshes and sheets moved about 4,000 metals' tensors at 0 K by a median 0.3%, about one in 100 by over 10%, and the worst by 56%. Our own sum over the triangles stands in for the orbits where the usual sheets failed, where ρλ differs over tenfold between directions, or where the tensors at 0 and 295 K lie very far apart. In PBEsol, VASP with BoltzTraP2 repeated 131 cells of up to 8 atoms within a median 2.5% for equal paths and 5% for equal times, though a tenth were over about 20% off, and the worst 73%. The finer settings moved the mean transverse magnetoresistance at 100 T nm by a median 0.3% of itself and up to 20%, where it's over 0.001%. HSE06's k-mesh is twice as coarse as the others', and neither it nor the phonons' meshes were tested.", "lab_check": "Our Hall coefficients missed their lab check, which was fixed beforehand for equal paths. In 15 nonmagnetic compounds at room temperature, two of them silicides and none an aluminide, the main method's differed from the measured ones by a median 59%, with one sign wrong, and 5 of 14 elements' signs were wrong too. For equal times the compounds' differed by 57%, with no sign wrong. With the phonons' own scattering they differed by 39%, with no sign wrong, in the 14 that gave a value. Most of the measurements are of films or were read off figures, and three doubtful ones were left out. Other studies of three of our worst misses, which we looked for only afterwards, differ from those used by up to tenfold and lie nearer to ours, so these figures may overstate our errors up to twofold.", "series": ["The Rh–Sn system: Hall coefficients"], "doubts": ["Some of these results are doubtful; see the notes after them."], "with_the_phonons'_scattering": "Its phonons weren't calculated, so its stability is unchecked too.", "Hall_coefficient_at_295_K_for_assumed_scattering_1e-10_m3_C": {"r²SCAN": {"equal_mean_free_paths": {"field along a": -0.826, "field along b": 11.8, "field along c": 8.53, "mean": 6.5}, "equal_relaxation_times": {"field along a": -2.14, "field along b": 7.69, "field along c": 5.74, "mean": 3.76}}, "PBEsol": {"equal_mean_free_paths": {"field along a": -0.034, "field along b": 9.81, "field along c": 7.18, "mean": 5.65}, "equal_relaxation_times": {"field along a": -1.77, "field along b": 6.86, "field along c": 5.12, "mean": 3.4}}, "LAK": {"equal_mean_free_paths": {"field along a": -2.33, "field along b": 10.1, "field along c": 6.01, "mean": 4.59}, "equal_relaxation_times": {"field along a": -2.95, "field along b": 6.51, "field along c": 3.27, "mean": 2.27}}, "HSE06": {"equal_mean_free_paths": {"field along a": -1.26, "field along b": 12.6, "field along c": 8.97, "mean": 6.78}, "equal_relaxation_times": {"field along a": -2.57, "field along b": 7.09, "field along c": 5.03, "mean": 3.19}}, "r²SCAN with spin–orbit coupling": {"equal_mean_free_paths": {"field along a": -1.56, "field along b": 11.5, "field along c": 7.95, "mean": 5.95}, "equal_relaxation_times": {"field along a": -3.11, "field along b": 6.9, "field along c": 5.06, "mean": 2.95}}}, "its_mean_for_equal_paths": {"sign": "All 5 methods with a value have it positive, though they share that assumption.", "range_across_methods_1e-10_m3_C": 2.19, "as_percent_of_their_mean_size": 37.0}, "from_that_mean": {"r²SCAN": {"sign": "as of holes", "Hall_density_1e22_per_cm3": 0.96, "Hall_density_per_atom": 0.197, "Hall_mobility_for_each_nm_of_path_cm2_V_s": 2.95}, "PBEsol": {"sign": "as of holes", "Hall_density_1e22_per_cm3": 1.1, "Hall_density_per_atom": 0.226, "Hall_mobility_for_each_nm_of_path_cm2_V_s": 2.55}, "LAK": {"sign": "as of holes", "Hall_density_1e22_per_cm3": 1.36, "Hall_density_per_atom": 0.279, "Hall_mobility_for_each_nm_of_path_cm2_V_s": 2.03}, "HSE06": {"sign": "as of holes", "Hall_density_1e22_per_cm3": 0.921, "Hall_density_per_atom": 0.189, "Hall_mobility_for_each_nm_of_path_cm2_V_s": 3.11}, "r²SCAN with spin–orbit coupling": {"sign": "as of holes", "Hall_density_1e22_per_cm3": 1.05, "Hall_density_per_atom": 0.215, "Hall_mobility_for_each_nm_of_path_cm2_V_s": 2.62}}, "by_band_in_r²SCAN_for_equal_paths": {"about": "The bands near the Fermi level, upwards in energy, but for those with next to no part. Two that a screw axis sticks together on a face of the zone count as one.", "bands": [{"percent_of_the_conductivity": 0.5, "part_of_the_mean_Hall_coefficient_1e-10_m3_C": 0.656}, {"percent_of_the_conductivity": 56.4, "part_of_the_mean_Hall_coefficient_1e-10_m3_C": 13.3}, {"percent_of_the_conductivity": 43.1, "part_of_the_mean_Hall_coefficient_1e-10_m3_C": -7.46}]}, "magnetoresistance": {"about": "The rise of the resistivity in a field, in % and to no finer than 0.001, for equal paths. It depends only on the field times the path. A mean is over fields and currents along x, y and z. These values have no lab check.", "transverse_mean": {"r²SCAN": {"100 T nm": 4.0, "1000 T nm": 110.0}, "PBEsol": {"100 T nm": 3.8, "1000 T nm": 110.0}, "LAK": {"100 T nm": 4.6, "1000 T nm": 110.0}, "HSE06": {"100 T nm": 4.1, "1000 T nm": 110.0}, "r²SCAN with spin–orbit coupling": {"100 T nm": 4.0, "1000 T nm": 110.0}}, "longitudinal_mean": {"r²SCAN": {"100 T nm": 2.1, "1000 T nm": 28.0}, "PBEsol": {"100 T nm": 1.9, "1000 T nm": 27.0}, "LAK": {"100 T nm": 2.4, "1000 T nm": 32.0}, "HSE06": {"100 T nm": 2.2, "1000 T nm": 30.0}, "r²SCAN with spin–orbit coupling": {"100 T nm": 1.9, "1000 T nm": 26.0}}, "in_r²SCAN_at_100_T_nm": {"field along x": {"current along x": 3.8, "current along y": 6.7, "current along z": 6.6}, "field along y": {"current along x": 3.2, "current along y": 1.3, "current along z": 2.1}, "field along z": {"current along x": 3.6, "current along y": 1.9, "current along z": 1.3}}}, "Fermi_surface": {"r²SCAN": {"rho_lambda_1e-16_ohm_m2": {"along a": 73.8, "along b": 16.4, "along c": 16.3, "mean": 22.1}, "mean_speed_1e5_m_s": 6.66, "ballistic_conductance_1e15_S_m2": {"(001)": 0.421, "(100)": 0.162, "(010)": 0.417, "(110)": 0.381, "(101)": 0.384, "(011)": 0.392, "(111)": 0.374}}, "PBEsol": {"rho_lambda_1e-16_ohm_m2": {"along a": 71.4, "along b": 16.5, "along c": 16.4, "mean": 22.1}, "mean_speed_1e5_m_s": 6.24, "ballistic_conductance_1e15_S_m2": {"(001)": 0.417, "(100)": 0.165, "(010)": 0.414, "(110)": 0.378, "(101)": 0.38, "(011)": 0.391, "(111)": 0.374}}, "LAK": {"rho_lambda_1e-16_ohm_m2": {"along a": 83.0, "along b": 16.6, "along c": 16.6, "mean": 22.7}, "mean_speed_1e5_m_s": 6.96, "ballistic_conductance_1e15_S_m2": {"(001)": 0.414, "(100)": 0.147, "(010)": 0.412, "(110)": 0.375, "(101)": 0.377, "(011)": 0.381, "(111)": 0.364}}, "HSE06": {"rho_lambda_1e-16_ohm_m2": {"along a": 71.1, "along b": 16.2, "along c": 16.1, "mean": 21.8}, "mean_speed_1e5_m_s": 7.82, "ballistic_conductance_1e15_S_m2": {"(001)": 0.426, "(100)": 0.164, "(010)": 0.422, "(110)": 0.386, "(101)": 0.388, "(011)": 0.397, "(111)": 0.379}}, "r²SCAN with spin–orbit coupling": {"rho_lambda_1e-16_ohm_m2": {"along a": 74.9, "along b": 16.9, "along c": 16.8, "mean": 22.7}, "mean_speed_1e5_m_s": 6.42, "ballistic_conductance_1e15_S_m2": {"(001)": 0.409, "(100)": 0.157, "(010)": 0.405, "(110)": 0.371, "(101)": 0.373, "(011)": 0.38, "(111)": 0.363}}}, "at_0_K": {"Hall_coefficient_1e-10_m3_C": {"r²SCAN": {"equal_mean_free_paths": {"field along a": -1.3, "field along b": 12.4, "field along c": 9.22, "mean": 6.79}, "equal_relaxation_times": {"field along a": -2.22, "field along b": 7.7, "field along c": 5.91, "mean": 3.8}}}, "largest_change_of_a_component_with_finer_meshes_and_sheets_in_r²SCAN": {"equal_mean_free_paths": {"1e-10_m3_C": 0.017, "percent_of_the_largest_component": 0.1}, "equal_relaxation_times": {"1e-10_m3_C": 0.012, "percent_of_the_largest_component": 0.2}}}, "copper_calculated_likewise": {"Hall_coefficient_at_295_K_1e-10_m3_C": {"with_the_phonons'_scattering": {"r²SCAN": -0.399, "PBEsol": -0.389, "RPBE": -0.477}, "equal_mean_free_paths": {"r²SCAN": -0.357, "PBEsol": -0.358, "LAK": -0.35, "HSE06": -0.375}, "equal_relaxation_times": {"r²SCAN": -0.452, "PBEsol": -0.453, "LAK": -0.444, "HSE06": -0.472}}, "transverse_magnetoresistance_at_100_T_nm_percent": {"r²SCAN": 0.027, "PBEsol": 0.027, "LAK": 0.027, "HSE06": 0.028}}, "structure_in_r²SCAN": {"conventional_cell": {"lengths_A": [12.2882, 6.3253, 6.3268], "angles_deg": [90.0, 90.0, 90.0]}, "primitive_vectors_A": [[6.1441, -3.1627, 0.0], [6.1441, 3.1627, 0.0], [0.0, 0.0, 6.3268]], "fractional_sites": [["Rh", 0.1183, 0.1183, 0.0], ["Rh", 0.3817, 0.3817, 0.5], ["Rh", 0.8817, 0.8817, 0.0], ["Rh", 0.6183, 0.6183, 0.5], ["Sn", 0.0031, 0.4969, 0.25], ["Sn", 0.4969, 0.0031, 0.75], ["Sn", 0.9969, 0.5031, 0.75], ["Sn", 0.5031, 0.9969, 0.25], ["Sn", 0.8364, 0.1636, 0.6634], ["Sn", 0.6636, 0.3364, 0.1634], ["Sn", 0.3364, 0.6636, 0.8366], ["Sn", 0.1636, 0.8364, 0.3366]]}, "notes_on_the_results": {"doubts": ["In r²SCAN its ρλ differs 4.5-fold between directions, so a polycrystal's Hall coefficient can lie far from this mean."]}, "run_times": ["r²SCAN relaxation of the crystal, with a search for lower electronic states, in our DFT code (12 atoms): 203 s on 32 vCPUs (AMD EPYC).", "r²SCAN Fermi sheets at 295 K, with their orbits in a magnetic field, in our DFT code, in which at least one calculation stopped for want of memory: 900 s on 16 vCPUs (Intel Xeon).", "r²SCAN Fermi sheets at 295 K, with their orbits in a magnetic field, in our DFT code (12 atoms): 131 s on 16 vCPUs (AMD EPYC 9755).", "r²SCAN Fermi sheets at 0 K, with their orbits in a magnetic field, in our DFT code, 2 runs (12 atoms): 34 to 112 s each on 16 vCPUs (AMD EPYC, Intel Xeon).", "PBEsol Fermi sheets at 295 K, with their orbits in a magnetic field, in our DFT code, in which at least one calculation stopped for want of memory: 155 s on 16 vCPUs (AMD EPYC 9755).", "PBEsol Fermi sheets at 295 K, with their orbits in a magnetic field, in our DFT code (12 atoms): 69 s on 16 vCPUs (AMD EPYC 9755).", "LAK Fermi sheets at 295 K, with their orbits in a magnetic field, in our DFT code, in which at least one calculation stopped for want of memory: 211 s on 16 vCPUs (AMD EPYC).", "LAK Fermi sheets at 295 K, with their orbits in a magnetic field, in our DFT code (12 atoms): 60 s on 16 vCPUs (AMD EPYC).", "HSE06 Fermi sheets at 295 K, with their orbits in a magnetic field, in our DFT code, in which at least one calculation stopped for want of memory: 623 s on 16 vCPUs (Intel Xeon).", "HSE06 Fermi sheets at 295 K, with their orbits in a magnetic field, in our DFT code (12 atoms): 58 s on 16 vCPUs (AMD EPYC).", "r²SCAN with spin–orbit coupling Fermi sheets at 295 K, with their orbits in a magnetic field, in our DFT code, in which at least one calculation stopped for want of memory: 512 s on 16 vCPUs (Intel Xeon).", "r²SCAN with spin–orbit coupling Fermi sheets at 295 K, with their orbits in a magnetic field, in our DFT code (12 atoms): 395 s on 16 vCPUs (Intel Xeon).", "r²SCAN Fermi sheets at 295 K, for the sum over their triangles, in our DFT code (12 atoms): 915 s on 16 vCPUs (Intel Xeon).", "PBEsol Fermi sheets at 295 K, for the sum over their triangles, in our DFT code (12 atoms): 79 s on 16 vCPUs (Intel Xeon).", "LAK Fermi sheets at 295 K, for the sum over their triangles, in our DFT code (12 atoms): 83 s on 16 vCPUs (Intel Xeon).", "HSE06 Fermi sheets at 295 K, for the sum over their triangles, in our DFT code (12 atoms): 219 s on 16 vCPUs (Intel Xeon).", "r²SCAN with spin–orbit coupling Fermi sheets at 295 K, for the sum over their triangles, in our DFT code (12 atoms): 473 s on 16 vCPUs (Intel Xeon)."]}